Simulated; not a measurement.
{"film": "amorphous In–Ga–Zn oxide (In:Ga:Zn = 1:4:1)", "defect": "an oxygen vacancy", "method": "Plane-wave PAW DFT in VASP 6.6.1, with the potentials In_d, Ga_d_GW, Zn, O and H, at 450 eV, in a periodic amorphous cell of about 72 metal atoms, made self-consistent at the one k-point (¼, ¼, ¼). Each run begins with a rough one in PBEsol, which in a charged cell gives a BRMIX warning, as it starts from neutral atoms. Every run is a single point at a structure that r²SCAN relaxed in our DFT code, in a cell that a learned potential had quenched. A defect's structure is a minimum from a search about one site. It needn't be the lowest there, nor its charge the stable one. The cell has one defect for about 100 O, and a uniform background cancels any charge. Its O are matched to the perfect film's by the least movement, which also names any vacant site, and a distance from the defect is from the nearest of that site and its H. r²SCAN and LAK are meta-GGAs, and HSE06 is a screened hybrid. A shift is a core electron's binding energy, as XPS sees it, less its element's mean in the perfect cell. An initial-state shift has no hole, and is that of the depth of r²SCAN's 1s level, for the metals too. A shift with the hole comes from the cost in total energy of taking an electron from one atom's O 1s, In 3d, Ga 2p or Zn 2p shell and out of the cell, while the valence electrons relax, without spin, and the atoms and the other core electrons are held. That cost less the 1s level's depth is set against its mean over eight O, or two atoms of that metal, drawn at random from the perfect cell, and the difference is added to the initial-state shift. A defect's cell is aligned with the perfect one on the levels of the half of the atoms that lie furthest from the defect. The atoms described are any hydroxyl's O, the nearest metal to any H on metal and, where electrons are trapped, the nearby metal or pair of metals whose spheres gain most s electrons in r²SCAN. Beside an H, those must also match the metals that hold the electrons in our DFT code. If that leaves no O or no metal, the most changed one is added, which is that within 4 Å whose 1s level the defect moves most, up or down. In, Ga and Zn count as bonded to O within 2.65, 2.35 and 2.5 Å, and to H within 2.45, 2.2 and 2.25, and H to O within 1.3.", "film's_making": "The film is modelled by 8 cubic, periodic and stoichiometric cells of 174 atoms, with no surface and no hydrogen of their own. A learned potential cooled each from a melt, at 10 K/ps from 1,900 to 700 K, at no pressure. r²SCAN relaxed the cells to zero pressure, though a cube keeps a shear stress of about 1 GPa, and aged them: it put a vacancy (neutral, and +2) or a proton at each O, or a hydride beside each metal atom, relaxed, undid that and relaxed again, and kept any form that was over 0.04 eV lower with no O–O or metal–metal bond. A wider search can still find lower ones. A sputtered or ALD film isn't made so, and its structure may differ.", "known_errors": "An initial-state shift can have the wrong sign beside a defect: in our first 450 or so defects, r²SCAN's hole added 0.4 to 1.0 eV at a hydroxyl, and took 0.3 to 1.0 eV from a metal with trapped electrons, 0.2 ± 0.1 from a hydride's metal and 0.1 ± 0.2 from an O beside a vacancy. Beside a charged defect that was alone, with no free carriers, the shifts would be roughly 0.2 eV higher for each positive charge and lower for each negative one, which can be 100% of them, and that isn't added. The few drawn atoms leave the zero of the shifts with a hole unsure by about 0.04 eV, or 8% of a shift of 0.5 eV. In five defects' cells, a cutoff of 600 eV or four k-points moved r²SCAN's shifts by at most 0.01 eV, or 2% of their mean size. Between gases, such shifts were within about 5% of those of PySCF with all electrons, though each metal had only two or three gases. No larger cell was tried, and no second code has repeated a film.", "lab_check": "Against hydroxyls' measured O 1s shifts in eight crystalline hydroxides and oxyhydroxides, r²SCAN's were 14% (0.16 eV) off on average, mostly too small, which passes our bar of 25%. LAK's and HSE06's were 12% off. In amorphous InGaZnO₄, ZnGa₂O₄ and ZnAl₂O₄, seven separations of O 1s from a metal's line, less the same in that metal's own oxide, were 92% (0.23 eV) off in r²SCAN, which misses that bar, though the sources themselves scatter by 0.1 to 0.3 eV. The shifts of metal–metal bonds in GaSe and InSe had the right sign and were 33% too small, but are too few for a test. No shift at a vacancy or a hydride was checked.", "series": "XPS shifts: oxygen vacancies in amorphous In–Ga–Zn oxide (In:Ga:Zn = 1:4:1)", "cell": {"name": "cell 3, site 129", "atoms_with_no_defect": "In12 Ga48 Zn12 O102", "side_Å": 12.95, "film's_density_g/cm³": 5.53}, "charge": "+2", "metals_about_the_vacant_site_in_the_perfect_film": "Ga3", "atoms_within_4_Å_of_the_defect_or_described_below,_by_their_numbers_in_this_cell,_xyz_in_Å": "the vacant site: 0.00 0.00 0.00; Ga 39: 1.49 -0.01 -0.67; O 117: -0.03 1.14 -1.33; Ga 16: -1.47 1.80 -0.27; O 95: -1.78 -1.56 0.40; O 120: 1.91 -1.39 0.56; O 88: -2.06 1.13 1.33; O 167: 2.37 1.61 -0.45; Ga 21: -1.06 -2.61 -0.97; O 163: -0.94 -1.53 -2.44; O 169: 1.88 -0.67 -2.31; O 160: -2.69 0.77 -1.31; O 172: -0.18 3.15 0.55; Ga 17: -1.11 -2.25 2.00; Ga 29: -1.29 0.68 2.98; O 136: 0.70 -3.07 -1.21; In 0: -1.51 0.39 -3.00; Ga 26: -3.32 -0.69 -0.46; O 143: -0.61 -1.00 3.23; In 2: 1.14 3.14 -1.35; Ga 36: 0.79 3.00 2.08; Ga 24: 0.73 -1.68 -3.40; O 156: 0.01 1.89 3.39; Ga 38: 1.97 -3.43 0.13; O 166: 0.18 -3.57 1.76", "about_this_form": ["The film doesn't go back once this defect is undone, so its changes include a lasting rearrangement."], "atoms": [{"line": "O 1s of atom 117", "is": "the most changed O within 4 Å", "neighbours_(and_how_many_O_each_metal_has)": "Ga at 1.91 Å (5 O), Ga at 2.02 Å (4 O), In at 2.32 Å (6 O), In at 2.35 Å (6 O)", "from_the_defect_Å": 1.75, "in_the_perfect_film": "Ga at 1.97 Å (6 O), In at 2.12 Å (6 O), Ga at 2.16 Å (5 O), In at 2.16 Å (6 O)", "moved_from_there_Å": 1.15, "initial-state_shift_in_r²SCAN_eV": 0.37, "of_which_the_change_from_the_perfect_film_eV": 0.75, "shift_with_the_hole_eV": {"r²SCAN": 0.04, "LAK": 0.08, "HSE06": 0.06}}, {"line": "Ga 2p of atom 39", "is": "the most changed metal within 4 Å", "neighbours": "O at 1.81, 1.85, 1.90 and 2.02 Å; nearest metal Ga at 3.15 Å", "from_the_defect_Å": 1.64, "in_the_perfect_film": "O at 1.84, 1.85, 1.86 and 1.89 Å; nearest metal Ga at 2.84 Å", "moved_from_there_Å": 0.36, "initial-state_shift_in_r²SCAN_eV": 0.42, "of_which_the_change_from_the_perfect_film_eV": 0.36, "shift_with_the_hole_eV": {"r²SCAN": 0.35, "LAK": 0.38, "HSE06": 0.39}}], "other_atoms_within_4_Å": {"columns": "the atom (and its neighbours), its distance from the defect in Å, its initial-state shift in r²SCAN, and the change in that from the perfect film, in eV", "rows": ["Ga 16 (5 O, was 6 O) 2.34 -0.20 0.35", "O 95 (Ga3, was Ga3Zn) 2.40 0.67 -0.07", "O 120 (InGa2) 2.43 0.17 0.04", "O 88 (Ga3) 2.70 0.29 0.31", "O 167 (InGa2) 2.90 0.01 0.01", "Ga 21 (4 O) 2.98 -0.03 -0.02", "O 163 (InGa2) 3.03 -0.50 -0.02", "O 169 (Ga3) 3.05 -0.13 -0.07", "O 160 (InGa2) 3.09 -0.50 0.12", "O 172 (InGa3) 3.20 0.25 0.02", "Ga 17 (4 O) 3.21 0.32 -0.08", "Ga 29 (4 O) 3.31 0.25 0.01", "O 136 (InGa2) 3.37 -0.23 -0.10", "In 0 (6 O) 3.38 -0.23 0.21", "Ga 26 (4 O) 3.42 0.02 -0.09", "O 143 (Ga2Zn) 3.44 0.42 -0.01", "In 2 (6 O) 3.61 0.28 0.23", "Ga 36 (4 O) 3.74 0.37 0.01", "Ga 24 (5 O) 3.86 -0.10 -0.05", "O 156 (InGa2) 3.88 0.49 0.02", "Ga 38 (5 O) 3.96 -0.08 0.09", "O 166 (Ga3) 3.99 -0.02 0.01"]}, "initial-state_shifts_in_r²SCAN_of_the_cell's_101_O": {"mean_change_from_the_perfect_film_of_the_13_within_4_Å_eV": 0.08, "greatest_eV": {"here": 0.67, "at_the_same_sites_in_the_perfect_film": 0.74}, "number_over_+0.8_eV": {"here": 0, "at_the_same_sites_in_the_perfect_film": 0}}, "rough_addition_to_the_shifts_beside_the_defect_if_it_were_alone,_with_no_background_or_free_carriers,_as_a_point_charge_in_the_film's_calculated_static_permittivity_eV": 0.43, "mean_seconds_for_one_hole_on_16_vCPUs,_with_the_last_two_starting_from_r²SCAN's_orbitals": {"the start in PBEsol": 283, "r²SCAN": 510, "LAK": 474, "HSE06": 2710}, "run_times": ["r²SCAN ground state, with core levels and field gradients, in VASP, 2 runs (173 to 174 atoms): 623 to 761 s each on 16 vCPUs (AMD EPYC, Intel Xeon).", "single points with a core hole in r²SCAN, then LAK, then HSE06, in VASP, 2 runs (173 atoms): 3,822 to 4,133 s each on 16 vCPUs (AMD EPYC).", "LAK ground state, with core levels and field gradients, in VASP (173 atoms): 907 s on 16 vCPUs (AMD EPYC).", "HSE06 ground state, with core levels and field gradients, in VASP (173 atoms): 3,378 s on 16 vCPUs (AMD EPYC)."]}